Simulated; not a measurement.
{"property": "capture of carriers at a defect's level", "host": "silicon", "formula": "Si", "space_group": "Fd-3m", "defect": "an interstitial Rh", "symbol": "Rh_i", "level": "(+1/0)", "series": ["Capture at the levels of Rh_i in silicon", "Capture at the (+1/0) level of Rh_i in silicon, alone and with a neighbouring defect", "Capture at the (+1/0) level of interstitials in silicon", "Capture at the (+1/0) level of interstitial Rh, in several hosts"], "method": "Every value is calculated by DFT, and not measured, in our plane-wave PAW DFT code. Each is under its method's name: the screened hybrid HSE06; DD-r²SCAN, which is r²SCAN with a share of 1/ε∞ = 0.089 of unscreened exact exchange; the middle-range hybrid HISS; or plain r²SCAN, whose gap is too narrow. The cell has 216 sites, on r²SCAN's lattice, with a shifted 2×2×2 k-mesh and smooth cutoffs centred on 360 eV (HSE06 and HISS) and 450 eV (DD-r²SCAN and r²SCAN). Each charge's start came from a search of many sites, shapes and spins in r²SCAN and HSE06. HSE06 relaxed those starts. To find two states that a downhill path joins, one charge's structure is then given the other charge and relaxed. Each method relaxed both states at those spins, and followed each along the line through the minima, with closed shells kept unpolarised. Lower electronic states were searched for at both minima's structures, and not at the other points. The points take a looser SCF tolerance than the default, which moved a test's energy by under 0.2 meV. Where the carrier leaves its orbital on the defect, the difference of the two curves is extended as a straight line. Levels have Kumagai and Oba's correction (Phys. Rev. B 89, 195205), and count from that method's own band edges. Cross-sections follow Alkauskas, Yan and Van de Walle (Phys. Rev. B 90, 075202), on each method's anharmonic curves. All take HSE06's electron–phonon coupling with the bands within 26 meV of the edge, uncorrected for the cell's charge, and a point charge's Sommerfeld factor at HSE06's harmonic mean mass. That analysis is by our own code. There is no spin–orbit coupling, dispersion term, vibrational entropy or narrowing of the gap by vibrations.", "lab_check": {"result": "This kind missed most of the marks that were set before it was compared with measurements. Only its levels passed. The figures are HSE06's, mostly for Si, Ge and GaN, and no gate oxide or silicon nitride was checked.", "levels": "Passed in HSE06 and DD-r²SCAN, and missed in the other two. 55 of 57 were found, and missed by 0.13 eV on average (10% of the gap), and by up to 0.67. DD-r²SCAN's missed by 0.13, HISS's by 0.18 and r²SCAN's by 0.28. Differences within a host missed by 0.14 eV, which is 90% of their mean size, though those over 0.2 eV had the right sign in 93% of pairs. The only three in oxides (Ga₂O₃ and ZnO) were all about 0.4 eV too shallow (34 to 71% of their depth). HSE06's gaps of GaN and AlN are 8% too narrow, and the other hybrids' 5 to 16% too wide. Oxides' gaps may be further off.", "relaxation_energies": "Missed. 20 were too large by 0.17 eV on average (53% of the measured mean), as an offset and not a factor, and the other hybrids' were larger still. In GaN about 0.07 eV of that comes from how the measured ones are defined. Changes within a host were good to 28%, and those over 0.1 eV had the right sign in 96% of pairs. Ten phonon energies were 37% too low, largely as they leave out the ions beyond the cell.", "light": "Missed. All 16 energies were too low, by 0.45 eV on average (17%; DD-r²SCAN's missed by 12% and HISS's by 11%) and by up to 1.3 in ZnO, though changes over 0.2 eV within a host all had the right sign. Ten widths in GaN were within 11% on average, but their order was unreliable.", "cross_sections": "Missed badly. 30 of 44 got a value. The 16 that release under three times their relaxation energy were off by a median factor of 10, and by up to 10⁵. The other 14 were off by a median factor of about 6,000, and by up to 10¹⁰ or more, nearly all too low, as were all 7 at attractive centres.", "barriers": "Missed. The cross-sections' own had a value for only 11, which missed by 0.02 eV on average, or as much as their size. Of the 16 classical barriers on the curves, 8 were under 0.1 eV, and the rest were 0.12 to 2.3 eV. So a high barrier or a small cross-section here doesn't show that the real capture is slow."}, "known_error": "A random sample, of 69 levels of 25 defects, was repeated in HSE06 in a cell about twice as large, at one k-point. In gaps over 2 eV the levels moved by 0.3% of the gap on average, the relaxation energies by 1.5% of their mean and the barriers by 5% of theirs. In narrower gaps those were 1.3%, 7% and 27%, the last mostly in a few cases. Cross-sections typically moved under twofold, but at worst by over 10⁵ (in Ge). By the later, fuller set of those repeats, about one in nine distances between the minima, and one in seven Huang–Rhys factors, moved by 10% or more. Searching 26 crossings in all coordinates changed their barriers by about 20% of their mean, and lowered 5 by over 0.1 eV. In a small cell, VASP's HSE06 repeated 172 sums of the two relaxation energies to 0.3% of their mean in the wider gaps, and to 0.5% in the narrower. In one more it ended in another electronic state, and was 55% higher. A barrier that rests on an extended curve is rough. Searching 47 defects again, with three times the random moves, found a state that was over 0.1 eV lower at 5 of their 154 stable charges (3%), all in oxides.", "definitions": "Q is the mass-weighted distance along the straight line from the higher charge's minimum (x = 0) to the lower's (x = 1). A charge's relaxation energy is its energy at the other's structure above its own minimum. Its phonon energy is from the cell's curvature along Q about that minimum, and its Huang–Rhys factor counts the phonons in its relaxation. A barrier on the curves is the least classical energy at which the two states meet, with the carrier at its band's edge. Tunnelling or a crossing off the line can make a real activation energy far lower, and a repulsive centre's field adds to it. Marcus's is (released − λ)²/4λ, for the mean relaxation energy λ, where the two are within twofold. A capture is inverted if it releases more than the final charge's relaxation energy. Light's energies are vertical ones, between the level and that band's edge. They're given where they lie in the gap and both charges keep the carrier on the defect, and don't show that it glows. A width is at half height, for a Gaussian. It takes one vibration along the line for all those in the cell, and so is narrower than they would give wherever soft and stiff ones both take part. A cross-section is for direct capture by many phonons alone, into one final structure, and is the coefficient over √(3kT/m), with the density-of-states mass. It leaves out capture through excited or hydrogen-like states, other vibrations, Auger capture and light, so a real one can be far larger. The carrier is taken to be in its band, though many oxides trap holes by themselves. A host's atom between the sites, with an empty site beside it, has sometimes just swung aside by about 1 Å, with its bonds whole. A small v is a vacancy.", "band_gap_eV": {"HSE06": 1.14, "DD-r²SCAN": 1.15, "HISS": 1.42, "r²SCAN": 0.77}, "level_above_valence_band_eV": {"HSE06": 0.17, "DD-r²SCAN": 0.18, "HISS": 0.36, "r²SCAN": 0.01}, "distance_between_the_minima_u½Å": {"HSE06": 1.67, "DD-r²SCAN": 1.55, "HISS": 1.68, "r²SCAN": 1.07}, "longest_move_of_an_atom_Å": {"HSE06": 0.14, "DD-r²SCAN": 0.12, "HISS": 0.14, "r²SCAN": 0.08}, "states": [{"charge": 1, "net_spin_μB": 2, "structure_in_HSE06": "One Rh lies between the sites, with 10 Si at 2.46 to 2.73 Å.", "relaxation_energy_eV": {"HSE06": 0.07, "DD-r²SCAN": 0.06, "HISS": 0.09, "r²SCAN": 0.03}, "phonon_energy_meV": {"HSE06": 15, "DD-r²SCAN": 15, "HISS": 16, "r²SCAN": 16}, "Huang_Rhys_factor": {"HSE06": 4.7, "DD-r²SCAN": 4.1, "HISS": 5.3, "r²SCAN": 2.1}}, {"charge": 0, "net_spin_μB": 1, "structure_in_HSE06": "One Rh lies between the sites, with 10 Si at 2.40 to 2.91 Å.", "relaxation_energy_eV": {"HSE06": 0.03, "DD-r²SCAN": 0.03, "HISS": 0.03, "r²SCAN": 0.02}, "phonon_energy_meV": {"HSE06": 11, "DD-r²SCAN": 11, "HISS": 11, "r²SCAN": 12}, "Huang_Rhys_factor": {"HSE06": 2.9, "DD-r²SCAN": 2.6, "HISS": 3.1, "r²SCAN": 1.7}}], "electron_capture": {"reaction": "Rh_i(+1) + e⁻ → Rh_i(0)", "centre": "attractive", "energy_released_eV": {"HSE06": 0.97, "DD-r²SCAN": 0.97, "HISS": 1.06, "r²SCAN": 0.76}, "barrier_on_the_curves_eV": {"HSE06": "not found, as the level stops moving", "DD-r²SCAN": "not found, as the level stops moving", "HISS": "not found, as the level stops moving", "r²SCAN": "not found, as the level stops moving"}, "Marcus's_barrier_eV": {"r²SCAN": "over 2.5"}, "emitted_light_eV": {"HSE06": 0.94, "DD-r²SCAN": 0.94, "HISS": 1.03, "r²SCAN": 0.74}, "its_width_at_0_K_eV": {"HSE06": 0.03, "DD-r²SCAN": 0.03, "HISS": 0.03, "r²SCAN": 0.03}, "absorbed_light_that_frees_the_carrier_eV": {"HSE06": 1.04, "DD-r²SCAN": 1.03, "HISS": 1.15}, "no_cross_section": "The curves give none."}, "hole_capture": {"reaction": "Rh_i(0) + h⁺ → Rh_i(+1)", "centre": "neutral", "energy_released_eV": {"HSE06": 0.17, "DD-r²SCAN": 0.18, "HISS": 0.36, "r²SCAN": 0.01}, "barrier_rests_on_an_extended_curve_in": "HSE06, DD-r²SCAN and HISS", "barrier_on_the_curves_eV": {"HSE06": 0.03, "DD-r²SCAN": 0.04, "HISS": 0.17, "r²SCAN": 0.0}, "Marcus's_barrier_eV": {"r²SCAN": 0.0}, "emitted_light_eV": {"HSE06": 0.1, "DD-r²SCAN": 0.12, "HISS": 0.27}, "its_width_at_0_K_eV": {"DD-r²SCAN": 0.08, "HISS": 0.1}, "absorbed_light_that_frees_the_carrier_eV": {"HSE06": 0.2, "DD-r²SCAN": 0.21, "HISS": 0.39}, "direct_multiphonon_cross_section_at_300_K_cm²": {"HSE06": 1.4e-14, "DD-r²SCAN": 9.1e-15, "HISS": 2e-16, "r²SCAN": 4e-15}, "its_range_among_the_hybrids_in_decades": 1.8, "in_HSE06": {"coupling_eV_per_u½Å": 0.018, "coupling_taken_at": "Rh_i(+1)", "Sommerfeld_factor_at_300_K": 1.0, "coefficient_at_300_K_cm³_per_s": 2.1e-07, "cross_section_cm²": {"150 K": 1.1e-14, "450 K": 1.3e-14}, "its_activation_energy_near_300_K_eV": 0.0}}, "agreement_between_methods": {"the_level_lies": {"in the gap's lower half": "HSE06, DD-r²SCAN, HISS and r²SCAN"}, "the_electron's_capture_is": {"inverted": "HSE06, DD-r²SCAN, HISS and r²SCAN"}, "the_hole's_capture_is": {"inverted": "HSE06, DD-r²SCAN and HISS", "not inverted": "r²SCAN"}, "range_of_λ_among_the_hybrids_as_percent_of_its_mean": 30}, "atoms_in_HSE06": {"orbital_that_takes_the_carrier": "By Löwdin's projections at x = 0.5 and one k-point, which can make like atoms differ, it has 38% on Rh1 (mostly d), 8% on Si4 (mostly p), 7% on Si3 (mostly p), 6% on Si1 (mostly p) and 6% on Si2 (mostly p), and 6% on the half of the atoms that is furthest from the defect.", "bonds_and_near_distances_that_change_most_Å_from_+1_to_0": ["Si5–Rh1 2.731 → 2.914", "Si10–Rh1 2.734 → 2.614", "Si4–Rh1 2.462 → 2.404", "Si3–Rh1 2.462 → 2.404", "Si1–Rh1 2.459 → 2.496", "Si2–Rh1 2.461 → 2.496"], "columns": "atom | place at x = 0, in Å from the defect's middle | move to x = 1, in Å | moments at x = 0 and 1, in μB", "nearest_atoms": ["Rh1 | 0.00 0.00 0.00 | 0.00 -0.14 0.00 | 0.85 0.48", "Si1 | 1.42 1.42 -1.42 | -0.04 0.01 0.04 | 0.09 0.04", "Si2 | -1.42 1.42 1.42 | 0.04 0.01 -0.04 | 0.09 0.04", "Si3 | -1.42 -1.42 -1.42 | 0.00 -0.03 0.00 | 0.09 0.05", "Si4 | 1.42 -1.42 1.42 | 0.00 -0.03 0.00 | 0.09 0.05", "Si5 | 0.00 2.73 0.00 | 0.00 0.05 0.00 | 0.04 0.00", "Si6 | 0.00 0.00 -2.73 | -0.01 0.00 0.03 | 0.04 0.02", "Si7 | 2.73 0.00 0.00 | -0.03 0.00 0.01 | 0.04 0.02", "Si8 | -2.73 0.00 0.00 | 0.03 0.00 -0.01 | 0.04 0.02", "Si9 | 0.00 0.00 2.73 | 0.01 0.00 -0.03 | 0.04 0.02", "Si10 | 0.00 -2.73 0.00 | 0.00 -0.01 0.00 | 0.04 0.00"]}, "curves_in_HSE06": {"columns": "x | Q in u½Å | the cell's energy in eV above its own minimum, of Rh_i(+1) | of Rh_i(0). Brackets mark a point that the curve leaves out, as one charge's electrons are changing their state there or before it, and a dash one that wasn't obtained.", "points": ["-4.85 | -8.08 | 3.354 | –", "-3.50 | -5.84 | 1.286 | (1.259)", "-2.55 | -4.24 | 0.664 | 0.553", "-1.37 | -2.28 | 0.164 | 0.178", "0.00 | 0.00 | 0.000 | 0.030", "0.25 | 0.42 | 0.005 | 0.018", "0.50 | 0.83 | 0.018 | 0.008", "0.75 | 1.25 | 0.040 | 0.002", "1.00 | 1.67 | 0.071 | 0.000", "3.03 | 5.04 | (0.572) | 0.254", "3.95 | 6.58 | – | 0.647", "5.02 | 8.36 | – | 1.443", "6.04 | 10.06 | – | 2.652"]}, "host_crystal": {"primitive_cell_Å": ["0.0000 2.7221 -2.7221", "-2.7221 -2.7221 0.0000", "0.0000 2.7221 2.7221"], "supercell_matrix": [[-3, -6, -3], [-3, 0, 3], [-3, 0, -3]], "nearest_image_Å": 16.3, "means_over_directions_in_HSE06": {"optical_permittivity": 11.22, "static_permittivity": 11.2}, "masses_of_one_band_and_valley_in_HSE06": {"electron": {"density_of_states": 0.32, "harmonic_mean": 0.26}, "hole": {"density_of_states": 0.57, "harmonic_mean": 0.22}}}, "notes_on_the_results": {"notes_with_values_in_HSE06_unless_they_name_another_method": ["In HSE06, DD-r²SCAN, HISS and r²SCAN the level stops moving along the line before it reaches the conduction band. An excited state, which an extended curve may follow, or other motions could still take it there, so this doesn't show that electrons are captured slowly."]}, "run_times": ["HSE06 relaxation and search for lower electronic states in our DFT code, 3 runs (217 atoms): 38 to 86 s each on one H100.", "HSE06 in our DFT code: both charges' relaxations, the points of both curves, and the searches for lower electronic states (217 atoms): 527 s on one H100.", "HSE06 relaxation of the perfect supercell, and band edges in the primitive cell, in our DFT code (216 atoms): 15 s on one H200.", "HSE06 electron–phonon couplings with the band edges in our DFT code (217 atoms): 530 s on one H100.", "DD-r²SCAN in our DFT code: both charges' relaxations, the points of both curves, and the searches for lower electronic states (217 atoms): 791 s on one H100.", "DD-r²SCAN relaxation of the perfect supercell, and band edges in the primitive cell, in our DFT code (216 atoms): 22 s on one H200.", "HISS in our DFT code: both charges' relaxations, the points of both curves, and the searches for lower electronic states (217 atoms): 457 s on one H100.", "HISS relaxation of the perfect supercell, and band edges in the primitive cell, in our DFT code (216 atoms): 27 s on one H200.", "r²SCAN in our DFT code: both charges' relaxations, the points of both curves, and the searches for lower electronic states (217 atoms): 7,696 s on 32 vCPUs (Intel Xeon).", "r²SCAN relaxation of the perfect supercell, and band edges in the primitive cell, in our DFT code (216 atoms): 46 s on 32 vCPUs (AMD EPYC)."]}